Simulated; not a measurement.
{"formula": "Zr3NiCu2", "space_group": "Cmmm", "property": "Bader charges", "method": {"name": "r²SCAN, with Bader's analysis of the density", "program": "our DFT code", "known_error": "In our tests on over 100 crystals, our DFT code's and VASP's mean charges of an element differed by 0.01 e in the median, and by about 0.3 e at most, in perchlorates, where our DFT code's match a calculation with all the electrons."}, "notes": ["Sites are numbered by element in the order of the structure's list, and are given only where an element's atoms differ by 0.05 e or more.", "A Bader charge is not an oxidation state: in a salt it's usually smaller, and in an alloy it also counts how the atoms share the space.", "Our own script averages the atoms' charges, and gives any maximum of the density on a bond between two like atoms of a non-metal or metalloid to those atoms.", "Electrons between the atoms, as in an electride, count as an atom's unless the density has a maximum there."], "caution": "The crystal's structure or ground state is in some doubt; see the notes after the results.", "values": {"mean_charges_e": {"Zr": 1.27, "Ni": -1.49, "Cu": -1.16}, "charges_of_unlike_sites_e": {"Zr1": 1.2, "Zr2": 1.31}, "mean_basin_volumes_Å3": {"Zr": 15.4, "Ni": 19.0, "Cu": 18.3}}, "structure": {"cell": {"a": 4.584, "b": 13.712, "c": 3.242}, "sites": [["Zr", "2a", 0, 0, 0], ["Zr", "4i", 0, 0.3407, 0], ["Ni", "2c", 0.5, 0, 0.5], ["Cu", "4j", 0, 0.1779, 0.5]], "relaxed_in": "r²SCAN", "starting_structure": "a calculated one from the Alexandria database"}, "ground_state": {"method": "r²SCAN", "program": "our DFT code", "energy_above_hull_meV_per_atom": 83, "magnetic_order": "antiferromagnetic"}, "notes_on_the_results": {"notes": ["The remaining notes are on the crystal's structure and ground state.", "DFT often gives a metal weak moments that the real one lacks, so this one's may not be real."]}, "run_times": {"this_property": ["Our DFT code, r²SCAN single point with Bader charges (12 atoms, 432 k-points, spin-polarised): 56 s on 16 vCPUs (AMD EPYC)."]}}